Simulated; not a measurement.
{"formula": "CsMoCl6", "space_group": "R3m", "property": "relaxed structure and formation energy", "method": {"name": "r²SCAN+U+rVV10 (U = 2.7 eV on Mo)", "program": "dft", "known_error": "On oxides and halides with a U in our tests, it missed measured formation enthalpies by 0.03 eV per atom and volumes by 2% on average. Its competing phases and elements may have used any of our builds. Put on one zero, their energies agreed within 0.13 meV per atom in nine of ten, but about one magnetic run in fifty ended in another state."}, "notes": ["A learned potential took the relaxation's first steps, and DFT finished it. No distortion of lower symmetry was looked for, except any that an order of spins or orbitals brings, so the crystal may be unstable against one.", "The hull is built from a list of measured and predicted phases of these elements, in the same method. Most of those were relaxed by a learned potential and then loosely by DFT, which in a few left the potential's cell as it was.", "The energies of the metals with a U, and of O₂, F₂ and Cl₂, each have a shift that is fitted to measured formation enthalpies.", "A label such as Cl1 counts that element's sites, in the structure's order.", "The formation energy is relative to bcc Cs, Mo's fitted energy and Cl₂'s fitted energy.", "r²SCAN+U+rVV10 can choose the wrong magnetic order, or give one to a crystal that really has none.", "With a U, an order of the d orbitals can distort a crystal far more than it really does."], "caution": "Some of these results are doubtful; see the notes after them.", "structure": {"cell": {"a": 7.108, "c": 17.384}, "sites": [["Cs", "3a", 0, 0, 0], ["Mo", "3a", 0, 0, 0.249], ["Cl", "9b", 0.156, 0.844, 0.3265], ["Cl", "9b", 0.1769, 0.8231, 0.8389]], "relaxed_in": "r²SCAN+U+rVV10 (U = 2.7 eV on Mo)", "before_relaxation": {"source": "a calculated one, made by putting other elements into a structure from the Materials Project or the Crystallography Open Database and relaxing it with the learned potential PET-OMat", "space_group": "F-43m", "cell": {"a": 10.479}, "sites": [["Cs", "4a", 0, 0, 0], ["Mo", "4c", 0.25, 0.25, 0.25], ["Cl", "24g", 0.026, 0.25, 0.25]]}}, "values": {"formation_energy_eV_per_atom": -1.287, "energy_above_hull_meV_per_atom": 38, "band_gap_eV": 0.99, "gap_is_direct": false, "least_direct_gap_eV": 1.11, "density_g_per_cm3": 2.89, "volume_Å3_per_atom": 31.69, "magnetic_order": "ferromagnetic", "kind_of_order_is_decided_in_this_method": true, "net_moment_μB_per_formula_unit": 1.0, "dimensions_of_bonding": 3, "is_polar": false, "nearest_neighbours_Å": {"Mo–Cl": 2.34, "Cs–Cl": 3.55}, "neighbours": {"Cs": "12 Cl (3 at 3.55 and 9 at 3.56 Å) [CsCl₁₂ cuboctahedron]", "Mo": "6 Cl (3 at 2.34 and 3 at 2.35 Å) [MoCl₆ octahedron]", "Cl1": "1 Mo at 2.35 Å and 2 Cs at 3.56 Å", "Cl2": "1 Mo at 2.34 Å and 2 Cs at 3.55 and 3.56 Å"}, "lowest_mixture_of_other_formulas": [{"formula": "Cs2MoCl6", "space_group": "Fm-3m", "share_of_atoms": 0.562, "formation_energy_eV_per_atom": -1.755, "structure_is_from": "the Materials Project"}, {"formula": "MoCl5", "space_group": "P-1", "share_of_atoms": 0.375, "formation_energy_eV_per_atom": -0.9, "structure_is_from": "the Materials Project"}, {"formula": "Cl2", "share_of_atoms": 0.062}], "energy_above_that_mixture_meV_per_atom": 38}, "notes_on_the_results": {"notes": ["The crystal's structure is within 0.1 Å of space group F-43m.", "The crystal's relaxation began in space group F-43m with 8 atoms in the primitive cell, and didn't keep that symmetry.", "Another structure of this formula, one built by analogy with a form of CsWCl₆, in space group C2/c, lies 36 meV per atom below the crystal. That structure has a formation energy of −1.323 eV per atom and 27.6 Å³ per atom, and is listed with 16 atoms in its primitive cell. On its own mesh of k-points, that structure's gap is 0.8 eV in r²SCAN+U+rVV10 (a full calculation may find another magnetic order, and a gap that differs by about 1 eV).", "Occupations of the d shells' natural orbitals, out of 1 for each spin, with U = 2.7 eV on Mo: Mo, majority 0.98, 0.49 × 2, 0.36 × 2 and minority 0.45 × 2, 0.28 × 2, 0.22.", "The electrons with a U may settle in several states, and this is the lowest that a search found in this cell. The orbitals with a U have less symmetry than the starting structure, and the atoms were free to follow.", "The band gap is indirect, from a point near k = (0.29, 0.42, 0.5) to Γ. Both edges of the gap belong to the majority spin. The least direct gap within one spin lies at a point near k = (0, 0.46, 0.15). Here k is in the reciprocal axes of the conventional cell.", "The gap in r²SCAN+U+rVV10 may be too narrow, but a U on Mo or W can also open a gap in a crystal that is really a metal."]}, "run_times": {"relaxation_and_ground_state": ["The learned potential PET-MAD, first guess at the structure, which DFT may not use (8 atoms): 15 s on 4 vCPUs (AMD EPYC).", "r²SCAN+U+rVV10 single point, 4 runs (8 atoms, spin-polarised): from 37 s (4×4×4 k-mesh) to 81 s (50 k-points) on 4 vCPUs (Intel Xeon), summing to 3.8 min.", "r²SCAN+U+rVV10 search for the lowest filling of the orbitals, 3 runs (8 atoms, 2×2×2 k-mesh, spin-polarised, light settings): 12 s to 4.1 min each on 4 vCPUs (Intel Xeon), summing to 6.5 min.", "r²SCAN+U+rVV10 single point, 10 runs: from 12 s (8 atoms, 4×4×4 k-mesh, light settings) to 57 s (8 atoms, 50 k-points, spin-polarised) on 4 vCPUs (Intel Xeon), summing to 4.4 min.", "r²SCAN+U+rVV10 single point, 2 runs (16 atoms, 32 k-points, spin-polarised, light settings): 10 to 11 s each on 16 vCPUs (AMD EPYC).", "r²SCAN+U+rVV10 relaxation (8 atoms, 4×4×4 k-mesh, spin-polarised, 5 steps): 28 s on 4 vCPUs (Intel Xeon).", "r²SCAN+U+rVV10 relaxation, 5 runs (spin-polarised): from 10 s (8 atoms, 196 k-points, 2 steps) to 27 s (16 atoms, 108 k-points, 2 steps) on 16 vCPUs (AMD EPYC), summing to 81 s.", "r²SCAN+U+rVV10 single point with band energies, 3 runs (8 atoms, 6×6×6 k-mesh, spin-polarised): from 8 s (bands at 22 k-points) to 9 s (bands at 26 k-points) on 16 vCPUs (AMD EPYC), summing to 26 s.", "Together these used 96 vCPU-minutes."]}}